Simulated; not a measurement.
{"formula": "Mn2ZrWO8", "space_group": "Cmmm", "property": "magnetic ordering temperature, exchange couplings and magnons", "method": {"name": "r²SCAN linear response, with a classical Monte Carlo", "program": "The DFT code and UppASD 6.0.2"}, "notes": ["The spins are turned slightly, with all the electrons free to relax, and the energy is mapped on E = −Σ J e·e over pairs of unit vectors, so a positive J favours parallel spins.", "The magnons are from linear spin-wave theory without anisotropy.", "The response leaves out the U with which the crystal was relaxed.", "The Curie–Weiss temperature is much rougher than an ordering temperature, and can have the wrong sign where couplings compete.", "A coupling's neighbours are the number of such pairs that an atom of its first site has, on average.", "With the same couplings, quantum spins S would have mean-field and Curie–Weiss temperatures (S + 1)/S times as large as these classical ones.", "The values leave out spin–orbit coupling.", "The remaining notes are on the crystal's structure and ground state.", "In our tests on oxides, the gap in r²SCAN with a U missed measured ones by 0.5 eV on average, and was about as often too wide as too narrow.", "r²SCAN+U can choose the wrong magnetic order, or give one to a crystal that really has none."], "values": {"neel_temperature_K": 82, "mean_field_temperature_K": 211, "curie_weiss_temperature_K": -256, "model_keeps_the_order": true, "magnon_bandwidth_meV": 30, "fastest_magnon_speed_km_per_s": 10, "slowest_magnon_speed_km_per_s": 6.9, "mean_spins_with_what_they_induce_μB": {"Mn": 3.96}, "chief_couplings": [{"pair": "Mn–Mn", "distance_Å": 3.02, "neighbours": 1, "spins": "opposed", "J_meV": -33.3}, {"pair": "Mn–Mn", "distance_Å": 3.02, "neighbours": 1, "spins": "opposed", "J_meV": -15.0}, {"pair": "Mn–Mn", "distance_Å": 5.67, "neighbours": 4, "spins": "half opposed", "J_meV": -0.25}, {"pair": "Mn–Mn", "distance_Å": 5.67, "neighbours": 4, "spins": "half opposed", "J_meV": -0.09}, {"pair": "Mn–Mn", "distance_Å": 6.52, "neighbours": 2, "spins": "opposed", "J_meV": -1.8}, {"pair": "Mn–Mn", "distance_Å": 7.02, "neighbours": 2, "spins": "opposed", "J_meV": -3.6}, {"pair": "Mn–Mn", "distance_Å": 7.65, "neighbours": 2, "spins": "parallel", "J_meV": -2.1}, {"pair": "Mn–Mn", "distance_Å": 7.65, "neighbours": 2, "spins": "parallel", "J_meV": -0.2}]}, "structure": {"cell": {"a": 6.522, "b": 7.024, "c": 6.05}, "sites": [["Mn", "4k", 0, 0, 0.2496], ["Zr", "2b", 0.5, 0, 0], ["W", "2c", 0.5, 0, 0.5], ["O", "4g", 0.1834, 0, 0], ["O", "4h", 0.1974, 0, 0.5], ["O", "8n", 0, 0.3158, 0.2704]], "relaxed_in": "r²SCAN+U (U = 1.7 eV on Mn and 3 eV on W)", "starting_structure": "a calculated one from the Alexandria database"}, "ground_state": {"method": "r²SCAN+U", "program": "dft", "energy_above_hull_meV_per_atom": 58, "magnetic_order": "antiferromagnetic"}, "notes_on_the_results": {"notes": ["In this calculation it is an insulator.", "All of one atom's couplings add up to: Mn +54.6 meV. In such a sum each counts as positive where it favours this order. The model fades them out between 7 and 14 Å, and each sum is of the faded ones, though the chief couplings are given whole. In the model, parallel spins lie 60 meV per spin above this order, with the structure held.", "In the model this order is stable against every small turn, so no spiral, canting or other order lies lower.", "The response is on a k-mesh of 112 points, with a smearing of 0.05 eV.", "For Cr, Mn, Fe and Ni, r²SCAN's couplings are usually too strong (judging by Alaei et al., arXiv:2504.15764). Classical spins order too low, which partly hides that in the temperature."]}, "run_times": {"this_property": ["r²SCAN single point (24 atoms, 48 k-points, spin-polarised, light settings): 17 s on 16 vCPUs (AMD EPYC).", "r²SCAN single point with exchange couplings (24 atoms, 112 k-points, spin-polarised): 5.8 min on 16 vCPUs (Intel Xeon).", "UppASD, classical Heisenberg Monte Carlo temperature scan with the model's ground state and spin waves (4 spins and 324 couplings per cell, supercells of some thousands of spins): 2.1 min on 2 vCPUs (AMD EPYC).", "Together these used 1.7 vCPU-hours."]}}